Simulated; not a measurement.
{"subject": "A step of wet etching: the Si–Ge bond of SiH(OH)₂–GeH₃, attacked in water by water, helped by NH₃, with 3 further water molecules", "context": "The cluster is a free molecule that stands for one site of SiGe, with no lattice to hold it. The etchant is met in ammonia and the SC-1 clean. Clusters and etchants are crossed systematically, so this needn't be a workable etch, and one step's rate isn't a film's etch rate.", "cluster_smiles": "O[SiH:1](O)[GeH3:2]", "etchant_smiles": "[OH2:3].N", "numbered_atoms": "1 is the centre, 2 leaves it, and 3 or an atom like it attacks. Protons on N, O, S and halogens are free to move, so the names are of the starting forms.", "total_charge": 0, "method": {"search": "A learned potential (OrbMol-v2), with a correction for the solvent that we fitted to DFT, searched at random for the complexes, intermediates and saddles, with protons passing directly or by way of the other molecules. It kept only paths on which the named etchant breaks the named bond, though a water may bind the centre too, and which leave the cluster's other bonds whole. So an attack by another of the molecules, on another bond or on a capping group may be faster. Most of that search ran on a quicker network that we taught to copy the potential, which then refined the lowest. All structures are closed shells, so no path by way of radicals, or of the solid's own electrons and holes, was searched.", "structures_and_vibrations": "B3LYP-D4 in PySCF, in a C-PCM continuum of water with SMD's radii (but at least 2 Å for metals), then converged the lowest candidates, followed each saddle downhill to both its ends by relaxations in short steps, and gave the vibrations, by differences of its forces. Its basis is def2-SVP on H to F, and def2-TZVP on heavier atoms without the main groups' f functions, with diffuse functions on N, chalcogens and halogens. Every structure, vibration and energy here is from DFT or beyond. ", "energies": "Final energies are single points by PySCF, in the def2-TZVPD basis with density fitting, in SMD's continuum of water at 25 °C, with SMD18's radii for Br and I and at least 2 Å for each metal. Elements past Kr have def2's scalar-relativistic core potentials, and there is no other relativity, no spin–orbit coupling and no counterpoise correction. The second continuum is C-PCM, with 1.2 times the van der Waals radii (1.32 Å for H, and at least 2.4 Å for metals) and no surface tensions. The values in a vacuum are on the same structures. There most ions with two or more negative charges don't bind their last electrons, which only the basis holds in. CCSD(T) is a composite estimate of its basis limit in a vacuum, with ωB97M-V's solvation energy added: Hartree–Fock in quadruple zeta, MP2's correlation extrapolated from triple and quadruple zeta (both by PySCF), and Psi4's DLPNO-CCSD(T) less its local MP2 in triple zeta, with its normal cut-offs, but for a tight one on pairs and looser ones on triples. The bases are jun-cc-pV(n+d)Z for H, B to F and Al to Cl, cc-pwCVnZ for the d block, and aug-cc-pwCVnZ less its highest diffuse shell for the heavier p block, with core potentials from Cu on. The d block's outer cores and the heavier p block's d shells are correlated, and other cores are frozen. On 14 small reactions of ours, the local approximation was 0.014 eV (0.6% of their mean size) from canonical CCSD(T) on average, and at most 0.04 eV (3%), and bound every complex a little too weakly.", "charges_and_bond_orders": "Charges, Wiberg's bond orders (both in intrinsic atomic orbitals) and frontier levels are ωB97M-V's in SMD. Atoms are numbered by their lines in that point's own structure, and angles are in degrees.", "free_energies": "A free energy adds to each method's energy the zero-point and thermal terms of a rigid rotor and harmonic oscillator, with Grimme's free-rotor entropy for soft modes, at 1 mol/L. Each state is the lowest arrangement that was found for it, with no symmetry number or entropy of conformers, so values are for one bond. Changes of conformer and of hydrogen bonds, the moves of protons away from an intermediate's centre or within the reactants' and products' complexes, and a metal's uptake of water are all taken to be fast.", "barriers_and_rates": "The barrier is the largest rise in free energy along the path, from the separate reactants, their complex, or any intermediate that is reached before that rise's top. B3LYP-D4, with estimated thermal terms, judges which minima off the path are so reached. But where such a minimum seemed deep enough to raise the barrier, and its way in lay within about 30 kJ/mol of that top, ωB97M-V at 25 °C settles it for all methods. Every method's barrier is along the path that is lowest by ωB97M-V, which needn't be its own lowest. Rates are Eyring's, with no tunnelling or recrossing. The continuum is that of pure water at 25 °C at every temperature, which is a rough stand-in for a hot or concentrated bath, and its own entropy is counted in the energy. Bringing molecules together costs a gas's entropy here, so a barrier from the separate reactants probably grows too fast with temperature, by roughly 15 kJ/mol in 100 K, and these rates give no reliable activation energy."}, "known_errors": "These calculations missed their check against measurements, in every method. On 31 measured rates of molecules in water, ωB97M-V's barriers are 13 kJ/mol (17%) off on average, which is over a hundredfold in rate. It orders 49 of 53 clearly different pairs of molecules' rates rightly, but its differences are about as far off as the measured ones are large. Against 19 etch rates of Si, Ge and their compounds, each taken as one site's barrier, it's 27 kJ/mol (30%) off, and orders only 16 of 21 clear pairs rightly, so it doesn't predict selectivities. Its 22 activation energies are 30 kJ/mol (51%) too low on average. No molecule tested an oxidation, fluoride's attack on Si, or any bond of Si or Ge but Si–O, and nothing tested HfO₂, ZrO₂, a low-k film or any III–V compound but AlN. For bonds of Ge, ωB97M-V rightly makes SiGe slower than Si in TMAH, but with a barrier 40 kJ/mol (46%) too high. That of Ge in H₂O₂ is 57 (83%) too high, which wrongly makes it slower than Si there, though it really etches far faster. Water's own path also runs in such a bath, so a barrier above water's doesn't mean that this etchant slows the step. In our own tests, three new searches in place of the one, with an earlier and less thorough way of following them up, moved 102 barriers by 4 kJ/mol (6%) on average, 13 of them by over 10, and by at most 26. Converging and vibrating the structures again in a triple-zeta basis on every atom moved 21 smaller cases' barriers by 1.2 kJ/mol (1.4%) on average, and by at most 4. The forces leave out the grid's response. Adding it, on a finer grid, moved 34 structures' free energies by 0.3 kJ/mol on average (0.4% of a typical barrier), and by at most 3.", "separate_reactants": {"about": "The zero of every level is the cluster alone at 1 mol/L, and the etchant together with its waters at 1 mol/L, each in the continuum.", "cluster": {"centre": "Si2", "centre's_charge": 1.28, "centre's_neighbours": [{"atoms": "Si2–Ge4", "group": "GeH₃, which leaves", "length_ang": 2.392, "bond_order": 0.92, "charge": 0.14}, {"atoms": "Si2–O1", "group": "OH", "length_ang": 1.658, "bond_order": 0.75, "charge": -0.91, "hydrogen_bonds_accepted": 0, "angle_from_the_leaving_atom": 110}, {"atoms": "Si2–O3", "group": "OH", "length_ang": 1.658, "bond_order": 0.75, "charge": -0.91, "hydrogen_bonds_accepted": 0, "angle_from_the_leaving_atom": 111}, {"atoms": "Si2–H6", "group": "H", "length_ang": 1.477, "bond_order": 0.89, "charge": -0.18, "angle_from_the_leaving_atom": 115}], "highest_filled_eV": -9.667, "lowest_empty_eV": 0.887}, "etchant_with_its_waters": {"molecules": "NH₃ + 4 H₂O", "highest_filled_eV": -10.638, "imaginary_modes_counted_as_real_per_cm": ["34i"]}}, "mechanism": "associative: the centre takes a new group, and the bond breaks afterwards", "lowest_path_found": [{"point": "the reactants' complex", "molecules": "GeSiH₅O₂⁻ + NH₄⁺ + 4 H₂O", "free_energy_at_25_C_kJ_per_mol": {"ωB97M-V": 15.8, "PBE0-D3(BJ)": 6.6, "r²SCAN-D4": 2.3, "LC-ωPBE-D3(BJ)": 12.3, "ωB97M-V in C-PCM": 19.6}, "energy_without_thermal_terms_by_ωB97M-V_kJ_per_mol": -47.4, "centre": "Si2", "centre's_charge": 1.26, "centre's_neighbours": [{"atoms": "Si2–Ge4", "group": "GeH₃, which leaves", "length_ang": 2.407, "bond_order": 0.87, "charge": 0.08}, {"atoms": "Si2–O1", "group": "O", "length_ang": 1.609, "bond_order": 0.9, "charge": -1.04, "hydrogen_bonds_accepted": 3, "angle_from_the_leaving_atom": 110}, {"atoms": "Si2–O3", "group": "OH", "length_ang": 1.664, "bond_order": 0.74, "charge": -0.94, "hydrogen_bonds_accepted": 0, "angle_from_the_leaving_atom": 108}, {"atoms": "Si2–H11", "group": "H", "length_ang": 1.492, "bond_order": 0.86, "charge": -0.21, "angle_from_the_leaving_atom": 110}]}, {"point": "saddle 1", "what": "Between the two ends of its descents, Si2–O7 forms and H21 moves from O7 to N6.", "unstable_mode_per_cm": "589i", "that_mode_mostly_changes": ["N6–H21", "O7–H21"], "free_energy_at_25_C_kJ_per_mol": {"ωB97M-V": 52.9, "PBE0-D3(BJ)": 48.9, "r²SCAN-D4": 44.0, "LC-ωPBE-D3(BJ)": 51.5, "ωB97M-V in C-PCM": 52.4}, "energy_without_thermal_terms_by_ωB97M-V_kJ_per_mol": -9.7, "centre": "Si2", "centre's_charge": 1.25, "centre's_neighbours": [{"atoms": "Si2–Ge4", "group": "GeH₃, which leaves", "length_ang": 2.398, "bond_order": 0.9, "charge": 0.13}, {"atoms": "Si2–O1", "group": "OH", "length_ang": 1.693, "bond_order": 0.68, "charge": -0.88, "hydrogen_bonds_accepted": 1, "angle_from_the_leaving_atom": 122}, {"atoms": "Si2–O3", "group": "OH", "length_ang": 1.744, "bond_order": 0.6, "charge": -0.9, "hydrogen_bonds_accepted": 1, "angle_from_the_leaving_atom": 93}, {"atoms": "Si2–O7", "group": "OH₂", "length_ang": 2.043, "bond_order": 0.33, "charge": -0.79, "hydrogen_bonds_accepted": 0, "angle_from_the_leaving_atom": 86}, {"atoms": "Si2–H11", "group": "H", "length_ang": 1.483, "bond_order": 0.86, "charge": -0.21, "angle_from_the_leaving_atom": 120}], "other_changing_bonds": [{"atoms": "N6–H21", "length_ang": 1.366, "bond_order": 0.37}, {"atoms": "O7–H21", "length_ang": 1.155, "bond_order": 0.49}]}, {"point": "intermediate 1", "what": "an adduct", "molecules": "GeSiH₇O₃⁻ + NH₄⁺ + 3 H₂O", "free_energy_at_25_C_kJ_per_mol": {"ωB97M-V": 40.3, "PBE0-D3(BJ)": 38.9, "r²SCAN-D4": 34.2, "LC-ωPBE-D3(BJ)": 40.5, "ωB97M-V in C-PCM": 41.6}, "energy_without_thermal_terms_by_ωB97M-V_kJ_per_mol": -35.7, "centre": "Si2", "centre's_charge": 1.28, "centre's_neighbours": [{"atoms": "Si2–Ge4", "group": "GeH₃, which leaves", "length_ang": 2.415, "bond_order": 0.85, "charge": 0.09}, {"atoms": "Si2–O1", "group": "OH", "length_ang": 1.717, "bond_order": 0.65, "charge": -0.89, "hydrogen_bonds_accepted": 1, "angle_from_the_leaving_atom": 121}, {"atoms": "Si2–O3", "group": "OH", "length_ang": 1.795, "bond_order": 0.54, "charge": -0.91, "hydrogen_bonds_accepted": 1, "angle_from_the_leaving_atom": 87}, {"atoms": "Si2–O5", "group": "OH", "length_ang": 1.818, "bond_order": 0.52, "charge": -0.91, "hydrogen_bonds_accepted": 1, "angle_from_the_leaving_atom": 88}, {"atoms": "Si2–H11", "group": "H", "length_ang": 1.497, "bond_order": 0.84, "charge": -0.24, "angle_from_the_leaving_atom": 124}]}, {"point": "saddle 2", "what": "Between the two ends of its descents, Si2–Ge4 breaks.", "unstable_mode_per_cm": "121i", "that_mode_mostly_changes": ["Si2–Ge4"], "free_energy_at_25_C_kJ_per_mol": {"ωB97M-V": 34.5, "PBE0-D3(BJ)": 36.2, "r²SCAN-D4": 31.5, "LC-ωPBE-D3(BJ)": 50.3, "ωB97M-V in C-PCM": 33.9}, "energy_without_thermal_terms_by_ωB97M-V_kJ_per_mol": -30.2, "note": "By ωB97M-V, with the thermal terms, it lies under a neighbouring minimum, and so is no barrier from that side.", "centre": "Si2", "centre's_charge": 1.55, "centre's_neighbours": [{"atoms": "Si2–Ge4", "group": "GeH₃, which leaves", "length_ang": 2.972, "bond_order": 0.36, "charge": -0.28}, {"atoms": "Si2–O1", "group": "OH", "length_ang": 1.703, "bond_order": 0.63, "charge": -0.9, "hydrogen_bonds_accepted": 1, "angle_from_the_leaving_atom": 176}, {"atoms": "Si2–O3", "group": "OH", "length_ang": 1.671, "bond_order": 0.69, "charge": -0.88, "hydrogen_bonds_accepted": 1, "angle_from_the_leaving_atom": 80}, {"atoms": "Si2–O5", "group": "OH", "length_ang": 1.671, "bond_order": 0.7, "charge": -0.88, "hydrogen_bonds_accepted": 1, "angle_from_the_leaving_atom": 85}, {"atoms": "Si2–H11", "group": "H", "length_ang": 1.471, "bond_order": 0.83, "charge": -0.21, "angle_from_the_leaving_atom": 80}]}, {"point": "intermediate 2", "what": "an intermediate with the bond broken and a new group on the centre", "molecules": "SiH₄O₃ + GeH₃⁻ + NH₄⁺ + 3 H₂O", "free_energy_at_25_C_kJ_per_mol": {"ωB97M-V": -8.1, "PBE0-D3(BJ)": -7.8, "r²SCAN-D4": -13.7, "LC-ωPBE-D3(BJ)": 12.9, "ωB97M-V in C-PCM": -7.7}, "energy_without_thermal_terms_by_ωB97M-V_kJ_per_mol": -76.3, "centre": "Si2", "centre's_charge": 1.67, "centre's_neighbours": [{"atoms": "Si2–Ge4", "group": "GeH₃, which leaves", "length_ang": 5.269, "bond_order": 0, "charge": -0.36}, {"atoms": "Si2–O1", "group": "OH", "length_ang": 1.649, "bond_order": 0.72, "charge": -0.92, "hydrogen_bonds_accepted": 1, "angle_from_the_leaving_atom": 52}, {"atoms": "Si2–O3", "group": "OH", "length_ang": 1.639, "bond_order": 0.78, "charge": -0.94, "hydrogen_bonds_accepted": 0, "angle_from_the_leaving_atom": 64}, {"atoms": "Si2–O7", "group": "OH", "length_ang": 1.639, "bond_order": 0.78, "charge": -0.94, "hydrogen_bonds_accepted": 0, "angle_from_the_leaving_atom": 105}, {"atoms": "Si2–H11", "group": "H", "length_ang": 1.471, "bond_order": 0.85, "charge": -0.21, "angle_from_the_leaving_atom": 147}]}, {"point": "saddle 3", "what": "Between the two ends of its descents, H22 moves from O7 to Ge4.", "unstable_mode_per_cm": "1380i", "that_mode_mostly_changes": ["O7–H22", "Ge4–H22"], "free_energy_at_25_C_kJ_per_mol": {"ωB97M-V": 11.0, "PBE0-D3(BJ)": 5.6, "r²SCAN-D4": -8.5, "LC-ωPBE-D3(BJ)": 21.4, "ωB97M-V in C-PCM": 10.7}, "energy_without_thermal_terms_by_ωB97M-V_kJ_per_mol": -44.4, "centre": "Si2", "centre's_charge": 1.65, "centre's_neighbours": [{"atoms": "Si2–Ge4", "group": "GeH₃, which leaves", "length_ang": 4.192, "bond_order": 0, "charge": -0.09}, {"atoms": "Si2–O1", "group": "OH", "length_ang": 1.643, "bond_order": 0.76, "charge": -0.94, "hydrogen_bonds_accepted": 0, "angle_from_the_leaving_atom": 112}, {"atoms": "Si2–O3", "group": "OH", "length_ang": 1.675, "bond_order": 0.68, "charge": -0.9, "hydrogen_bonds_accepted": 1, "angle_from_the_leaving_atom": 75}, {"atoms": "Si2–O7", "group": "OH", "length_ang": 1.613, "bond_order": 0.86, "charge": -1.0, "hydrogen_bonds_accepted": 1, "angle_from_the_leaving_atom": 38}, {"atoms": "Si2–H11", "group": "H", "length_ang": 1.478, "bond_order": 0.84, "charge": -0.23, "angle_from_the_leaving_atom": 140}], "other_changing_bonds": [{"atoms": "Ge4–H22", "length_ang": 1.829, "bond_order": 0.57}, {"atoms": "O7–H22", "length_ang": 1.268, "bond_order": 0.36}]}, {"point": "the products' complex", "molecules": "SiH₃O₃⁻ + GeH₄ + NH₄⁺ + 3 H₂O", "free_energy_at_25_C_kJ_per_mol": {"ωB97M-V": -76.3, "PBE0-D3(BJ)": -68.2, "r²SCAN-D4": -82.3, "LC-ωPBE-D3(BJ)": -72.3, "ωB97M-V in C-PCM": -64.5}, "energy_without_thermal_terms_by_ωB97M-V_kJ_per_mol": -137.8, "centre": "Si2", "centre's_charge": 1.64, "centre's_neighbours": [{"atoms": "Si2–Ge4", "group": "GeH₄, which leaves", "length_ang": 4.801, "bond_order": 0, "charge": 0.38}, {"atoms": "Si2–O1", "group": "OH", "length_ang": 1.684, "bond_order": 0.65, "charge": -0.9, "hydrogen_bonds_accepted": 1}, {"atoms": "Si2–O3", "group": "O", "length_ang": 1.589, "bond_order": 0.96, "charge": -1.08, "hydrogen_bonds_accepted": 2}, {"atoms": "Si2–O5", "group": "OH", "length_ang": 1.653, "bond_order": 0.74, "charge": -0.95, "hydrogen_bonds_accepted": 0}, {"atoms": "Si2–H11", "group": "H", "length_ang": 1.485, "bond_order": 0.81, "charge": -0.26}]}], "barrier": {"at_25_C_kJ_per_mol": {"ωB97M-V": 52.9, "PBE0-D3(BJ)": 48.9, "r²SCAN-D4": 44.0, "LC-ωPBE-D3(BJ)": 51.5, "ωB97M-V in C-PCM": 52.4}, "range_over_the_methods_kJ_per_mol": 8.9, "that_range_as_percent_of_ωB97M-V's_barrier": 17, "by_ωB97M-V_it_runs": "from the separate reactants to saddle 1", "its_parts_by_ωB97M-V_kJ_per_mol": {"energy_in_a_vacuum": -38.6, "the_continuum": 28.9, "zero_point_energy": 4.8, "thermal_enthalpy": -3.5, "minus_T_times_entropy": 61.3}, "the_same_rise_by_the_structures'_B3LYP-D4_kJ_per_mol": 56.5}, "rates": [{"celsius": 25, "barrier_by_ωB97M-V_kJ_per_mol": 52.9, "log10_of_the_rate_per_second_with_1_mol_per_L_of_etchant": {"ωB97M-V": 3.5, "PBE0-D3(BJ)": 4.2, "r²SCAN-D4": 5.1, "LC-ωPBE-D3(BJ)": 3.8, "ωB97M-V in C-PCM": 3.6}, "log10_of_the_dilute_rate_constant_from_the_separate_reactants_by_ωB97M-V_L_per_mol_s": 3.5}, {"celsius": 80, "barrier_by_ωB97M-V_kJ_per_mol": 64.4, "log10_of_the_rate_per_second_with_1_mol_per_L_of_etchant": {"ωB97M-V": 3.3, "PBE0-D3(BJ)": 3.9, "r²SCAN-D4": 4.7, "LC-ωPBE-D3(BJ)": 3.6, "ωB97M-V in C-PCM": 3.4}}], "net_reaction": {"about": "That bond's reaction with the neutral reagent, between separate molecules in the continuum with no explicit water, each at 1 mol/L but for water, which is pure. Against eight measured equilibria, ωB97M-V's net reactions are 28 kJ/mol (109%) too favourable for the four in which HF replaces a borate's OH, and 6 (47%) off on average for the rest.", "smiles": "O + O[SiH](O)[GeH3] >> O[SiH](O)O + [GeH4]", "free_energy_at_25_C_kJ_per_mol": {"ωB97M-V": -113.5, "PBE0-D3(BJ)": -97.4, "r²SCAN-D4": -110.1, "LC-ωPBE-D3(BJ)": -104.4, "CCSD(T)": -109.9, "ωB97M-V in C-PCM": -118.1}, "energy_without_thermal_terms_by_ωB97M-V_kJ_per_mol": -98.0}, "other_saddles_or_held_points": {"about": "These are the structures' own B3LYP-D4 energies, with no thermal terms, above the reactants' complex. None is on the paths above.", "list": [{"between": ["the reactants' complex", "an adduct"], "is_a_saddle": true, "energy_kJ_per_mol": 59.2, "changing_bonds_ang": ["Si–O 2.21"]}, {"between": ["intermediate 1", "an adduct"], "is_a_saddle": true, "energy_kJ_per_mol": 61.0, "changing_bonds_ang": ["N–H 1.38", "O–H 1.14"]}, {"between": ["the reactants' complex", "intermediate 2"], "is_a_saddle": true, "energy_kJ_per_mol": 74.4, "changing_bonds_ang": ["Si–Ge 2.43", "Si–O 2.37"]}]}, "starts_in_the_search": 9332, "series": ["Si–GeH₃, with H or OH on the centre, in which what changes is the number of OH groups on the centre", "SiH(OH)₂–GeH₃ with each etchant"], "structures_ang": {"the separate cluster": ["O -0.442 -1.701 1.087", "Si 0.398 -0.875 -0.080", "O 1.960 -0.558 0.377", "Ge -0.744 1.148 -0.652", "H -0.823 -1.207 1.831", "H 0.532 -1.844 -1.187", "H 2.138 0.203 0.952", "H -0.826 2.081 0.575", "H -0.011 1.902 -1.780", "H -2.182 0.850 -1.123"], "the reactants' complex": ["O 0.030 -0.954 0.927", "Si 0.220 0.410 1.761", "O -1.018 1.498 1.535", "Ge 2.275 1.486 1.121", "O -1.133 2.477 -1.002", "N -2.136 -1.055 -0.637", "O -0.260 -3.326 2.089", "O -0.514 0.319 -2.568", "O 1.366 -1.181 -1.342", "H -2.439 -2.012 -0.841", "H 0.213 0.177 3.234", "H -1.086 1.885 0.624", "H 2.210 2.047 -0.322", "H 2.650 2.684 2.031", "H 3.491 0.526 1.151", "H -0.462 3.167 -1.114", "H -0.858 1.749 -1.613", "H -0.418 0.373 -3.531", "H -1.809 -0.597 -1.508", "H -2.924 -0.529 -0.246", "H -0.120 -2.427 1.673", "H 0.611 -3.581 2.425", "H 0.917 -1.113 -0.444", "H 0.267 -0.198 -2.232", "H -1.309 -1.055 0.050", "H 2.236 -0.772 -1.223"], "saddle 1": ["O -0.936 -1.479 -0.575", "Si -1.539 -0.511 0.676", "O -0.984 -1.579 1.939", "Ge -0.302 1.361 1.523", "O 1.819 -1.771 -0.495", "N -0.368 1.738 -2.336", "O -2.127 0.724 -0.842", "O 1.717 -1.778 2.296", "O 2.425 0.632 -1.662", "H -1.193 -1.199 -1.466", "H -2.993 -0.613 0.954", "H -1.359 -2.473 1.915", "H -1.220 2.603 1.656", "H 0.840 1.785 0.572", "H 0.339 1.138 2.914", "H 0.839 -1.739 -0.588", "H 1.944 -1.792 0.481", "H -0.294 2.750 -2.206", "H 0.561 1.335 -2.140", "H -0.578 1.573 -3.323", "H -1.329 1.211 -1.520", "H -2.737 1.421 -0.555", "H 1.913 -2.639 2.695", "H 0.728 -1.740 2.235", "H 2.591 1.266 -0.949", "H 2.243 -0.223 -1.197"], "intermediate 1": ["O -0.166 1.739 -0.839", "Si 1.248 0.800 -1.097", "O 0.500 0.015 -2.527", "Ge 1.486 -1.408 -0.150", "O 2.043 1.449 0.404", "N -1.471 -0.547 2.077", "O 0.580 1.279 2.634", "O -1.709 -1.506 -2.456", "O -2.427 0.245 -0.414", "H -0.090 2.312 -0.062", "H 2.286 1.459 -1.951", "H 0.411 0.611 -3.288", "H 0.303 -2.375 -0.428", "H 2.727 -2.136 -0.743", "H 1.701 -1.460 1.386", "H 2.400 2.344 0.291", "H -0.692 0.122 2.308", "H -2.201 -0.489 2.794", "H -1.875 -0.305 1.133", "H -1.101 -1.503 2.056", "H 1.168 1.346 1.826", "H 1.159 0.965 3.345", "H -0.863 -0.975 -2.498", "H -1.438 -2.369 -2.108", "H -1.665 0.848 -0.601", "H -2.314 -0.463 -1.091"], "saddle 2": ["O 0.840 2.199 0.048", "Si 1.542 0.692 -0.323", "O 0.466 0.292 -1.538", "Ge 2.649 -1.935 -1.162", "O 1.358 -0.014 1.180", "N -2.536 0.026 0.637", "O -0.801 0.226 2.867", "O -1.283 -1.810 -1.173", "O -1.845 2.630 -0.258", "H 1.274 2.728 0.733", "H 2.902 1.089 -0.718", "H -0.162 1.000 -1.765", "H 1.835 -3.287 -1.391", "H 3.155 -1.771 -2.663", "H 3.978 -2.616 -0.599", "H 1.699 -0.922 1.210", "H -3.532 -0.134 0.814", "H -2.162 -0.713 0.004", "H -2.395 0.966 0.203", "H -2.004 0.010 1.535", "H -0.754 -0.508 3.499", "H 0.014 0.144 2.317", "H -0.570 -1.154 -1.353", "H -0.826 -2.564 -0.770", "H -0.866 2.546 -0.148", "H -1.975 2.880 -1.185"], "intermediate 2": ["O -1.002 1.592 -0.601", "Si 0.243 1.894 -1.639", "O 1.684 1.743 -0.874", "Ge 0.273 -1.202 2.624", "O -0.857 2.337 1.962", "N -1.849 -1.097 -0.470", "O 0.068 0.866 -2.903", "O 0.440 -1.710 -2.045", "O 2.157 -0.830 -0.115", "H -0.927 1.900 0.346", "H 0.182 3.262 -2.176", "H 1.934 0.840 -0.547", "H 0.333 -2.049 3.978", "H -1.239 -1.637 2.288", "H -0.182 0.150 3.370", "H -0.157 2.988 2.128", "H -0.590 1.549 2.481", "H -2.788 -1.337 -0.801", "H -1.729 -1.411 0.507", "H 1.164 -1.553 -1.389", "H -1.694 -0.065 -0.511", "H 0.184 -0.101 -2.724", "H 0.718 -2.457 -2.595", "H -1.124 -1.544 -1.068", "H 1.688 -0.994 0.756", "H 3.069 -1.133 0.019"], "saddle 3": ["O -0.754 2.259 0.869", "Si -0.015 2.298 -0.597", "O 1.625 2.323 -0.256", "Ge 1.382 -1.485 -1.743", "O -0.102 0.084 2.402", "N -2.489 -0.568 -0.956", "O -0.374 1.059 -1.565", "O -1.349 -2.020 1.159", "O 2.425 0.250 1.453", "H -0.580 1.489 1.467", "H -0.411 3.589 -1.198", "H 0.865 0.082 2.166", "H 0.620 -2.854 -1.912", "H 2.272 -1.840 -0.485", "H 2.468 -1.633 -2.874", "H -0.144 0.173 3.366", "H 2.233 2.282 -1.011", "H -1.726 0.110 -1.233", "H -2.726 -1.169 -1.752", "H -0.906 -1.309 1.684", "H -3.328 -0.054 -0.668", "H 0.385 0.045 -1.638", "H -1.957 -2.453 1.776", "H -2.143 -1.156 -0.160", "H 2.229 1.009 0.857", "H 2.499 -0.510 0.848"], "the products' complex": ["O 0.895 -0.813 2.090", "Si 0.005 -1.962 1.239", "O 0.286 -1.775 -0.314", "Ge -0.776 2.452 -0.479", "O -1.580 -1.832 1.692", "N 2.044 -0.099 -1.330", "O 2.581 1.152 1.182", "O -3.273 -0.390 0.096", "O -1.583 -0.938 -1.961", "H 0.761 -0.781 3.049", "H 0.418 -3.283 1.779", "H 1.999 0.457 1.574", "H -0.262 1.950 -1.841", "H -0.490 1.398 0.598", "H -0.068 3.770 -0.122", "H -2.187 -1.258 1.160", "H 1.584 0.518 -2.006", "H 1.331 -0.815 -0.935", "H 2.826 -0.576 -1.788", "H 2.395 0.466 -0.530", "H 3.456 0.994 1.566", "H -2.294 2.694 -0.570", "H -2.724 -0.506 -0.724", "H -3.257 0.564 0.271", "H -0.854 -1.263 -1.343", "H -1.233 -0.124 -2.352"]}, "run_times": ["search by a learned potential (OrbMol-v2) plus a model of solvation (26 atoms): 911 s on 32 vCPUs (AMD EPYC).", "convergence of saddles, with the descents to their ends, by B3LYP-D4 in C-PCM water, in PySCF, 6 runs (26 atoms): 504 to 1,810 s each on 8 vCPUs (AMD EPYC, Intel Xeon).", "relaxation of the lowest candidates by B3LYP-D4 in C-PCM water, in PySCF, 4 runs (26 atoms): 423 to 618 s each on 8 vCPUs (AMD EPYC, Intel Xeon).", "vibrations by B3LYP-D4 in C-PCM water, in PySCF, 7 runs (26 atoms): 548 to 1,037 s each on 16 vCPUs (AMD EPYC, Intel Xeon).", "def2-TZVPD single points in PySCF, in four functionals in SMD water, and in ωB97M-V also in C-PCM and a vacuum, 15 runs (3 to 26 atoms): 18 to 957 s each on 4 vCPUs (AMD EPYC, Intel Xeon).", "search by a learned potential (OrbMol-v2) plus a model of solvation, 4 runs (3 to 10 atoms): 10 to 215 s each on 4 vCPUs (AMD EPYC).", "relaxation of the lowest candidates by B3LYP-D4 in C-PCM water, in PySCF, 5 runs (3 to 16 atoms): 17 to 155 s each on 4 vCPUs (AMD EPYC).", "vibrations by B3LYP-D4 in C-PCM water, in PySCF, 5 runs (3 to 16 atoms): 7 to 267 s each on 4 vCPUs (AMD EPYC).", "search by a learned potential (OrbMol-v2) plus a model of solvation (16 atoms): 433 s on 16 vCPUs (AMD EPYC)."]}